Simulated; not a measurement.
{"material": "amorphous Al₆₃Sc₂₃Si₁₄ oxynitride with 50% N", "nominal_atomic_percent": {"Al": 27.93, "N": 27.84, "O": 27.84, "Sc": 10.2, "Si": 6.21}, "how_its_cells_were_made": "The learned potential PET-MAD-S 1.6 cooled 6 melts of about 97 atoms (starting temperature 3400 to 3800 K) at 74 to 84 K/ps, with its pressure corrected to DFT's, to 45% of their starting temperature, and then to 300 K in a few ps. VASP, in r²SCAN+rVV10 without spin, then relaxed each glass's atoms and volume at 0 K. Springs kept the hot anions from pairing. So fast a quench leaves more disorder than a real glass has, and the composition may really crystallise or unmix.", "cell": "Number 5 of 6. One cell's values scatter about the glass's.", "atoms_in_the_cell": {"Al": 27, "N": 27, "O": 27, "Sc": 10, "Si": 6}, "structure": {"method": "A learned potential's quench, last relaxed in r²SCAN+rVV10 by our DFT code.", "cubic_cell_side_angstrom": 10.383, "positions_angstrom": {"Al": [[10.18, 4.28, 3.87], [9.72, 6.53, 2.71], [7.13, 7.66, 6.62], [0.61, 0.67, 7.66], [1.54, 4.67, 1.12], [8.01, 4.05, 0.86], [7.27, 9.36, 9.82], [2.13, 7.2, 9.94], [7.44, 7.79, 1.49], [4.82, 4.06, 4.92], [7.11, 5.36, 2.85], [4.45, 9.12, 0.85], [8.05, 2.53, 3.96], [1.43, 7.94, 7.3], [5.28, 1.23, 10.02], [1.28, 3.49, 6.34], [0.36, 1.31, 4.75], [9.38, 6.67, 10.32], [10.16, 9.67, 10.21], [5.8, 2.3, 2.64], [8.43, 1.74, 9.65], [7.72, 9.82, 4.24], [1.36, 4.94, 8.69], [3.36, 3.12, 2.13], [10.32, 2.03, 1.93], [9.05, 3.13, 7.02], [4.95, 6.72, 4.86]], "N": [[8.39, 6.05, 1.46], [3.75, 5.51, 5.61], [7.84, 5.95, 6.77], [2.63, 3.92, 7.43], [10.29, 4.47, 7.52], [0.77, 6.01, 10.36], [2.43, 6.46, 8.2], [3.49, 4.9, 1.49], [8.78, 8.43, 0.13], [8.83, 5.61, 4.03], [0.38, 0.44, 1.13], [1.37, 10.31, 4.01], [6.19, 5.34, 4.51], [9.85, 2.5, 3.61], [1.54, 8.93, 9.82], [9.39, 2.87, 0.46], [4.3, 2.8, 3.65], [6.68, 1.15, 4.02], [8.13, 3.49, 5.53], [7.22, 3.49, 2.51], [1.63, 2.82, 1.74], [7.0, 0.75, 10.15], [4.43, 0.56, 5.89], [2.13, 1.08, 8.53], [5.49, 7.99, 5.97], [4.27, 10.07, 9.66], [9.6, 0.51, 8.84]], "O": [[2.95, 9.04, 7.59], [8.51, 5.69, 9.12], [3.6, 7.45, 0.77], [6.12, 8.58, 0.6], [9.22, 0.25, 4.88], [8.24, 8.59, 5.61], [0.41, 9.55, 6.79], [5.45, 2.93, 6.14], [4.86, 5.22, 8.25], [4.78, 2.44, 8.85], [6.94, 0.67, 6.64], [1.45, 7.49, 5.57], [6.48, 4.27, 10.26], [7.13, 8.78, 8.08], [3.63, 9.92, 2.21], [5.87, 6.38, 1.95], [0.4, 7.91, 2.97], [7.7, 8.64, 2.99], [7.96, 2.89, 8.33], [10.15, 7.26, 7.77], [4.74, 2.27, 1.1], [0.69, 5.3, 2.65], [2.03, 2.05, 5.46], [1.06, 4.55, 5.01], [2.12, 3.87, 9.89], [3.82, 6.93, 3.39], [10.33, 1.97, 6.57]], "Sc": [[2.08, 6.15, 4.36], [4.4, 4.05, 9.97], [1.58, 9.52, 2.15], [1.12, 2.08, 10.16], [0.13, 8.87, 4.8], [3.58, 2.1, 7.25], [8.57, 10.03, 7.06], [6.81, 4.55, 8.35], [3.25, 0.83, 4.23], [4.96, 9.42, 7.2]], "Si": [[5.9, 1.39, 5.62], [2.71, 9.91, 9.0], [9.32, 5.89, 7.68], [7.75, 5.11, 5.27], [3.48, 5.39, 7.31], [4.24, 6.35, 1.89]]}}, "density": {"method": "The volume that VASP's r²SCAN+rVV10 gave after the learned potential's quench.", "known_error": "It was 4% from the measured density (root mean square) in 45 oxide glasses and dense films.", "g_per_cm3": 3.2}, "thermal_conductivity": {"method": "Calculated by the harmonic theory of Allen and Feldman, in r²SCAN+rVV10 without spin, by our plane-wave PAW DFT code. That relaxed the cell's atoms again at its volume, to 0.003 eV/Å, and found its force constants by perturbation theory, at 500 eV and Γ. They were interpolated to 4×4×4 wavevectors, with the long-ranged forces of the Born charges. A mode's diffusivity sums its couplings to the others by the heat flux, and we gave that sum's delta function a Gaussian's standard deviation of 1.5 meV, which is four spacings of the lower half of the modes. The modes have Bose–Einstein statistics, and the structure is frozen at every temperature. Anharmonicity, the long free paths of sound waves, any electrons' heat and a film's interfaces are left out.", "known_error": "It usually reads low, and it failed its check on films. For about 55 bulk oxide glasses at room temperature, it gave a median 0.8 of the measured value, and 0.65 to 1.1 for eight in ten. About a quarter of those were measured as diffusivities, which we multiplied by our own heat capacities. For 19 oxide and nitride films the median was 0.8 too, but that range was 0.5 to 1.6, and it predicted the changes between one laboratory's films no better than assuming none. In–Zn and In–Ga–Zn oxides read 0.45 to 0.75, and no oxide of Hf or Zr could be checked. Other temperatures are nearly unchecked, and the cold values can be much lower still, as Si₃N₄'s was at 100 K.", "cautions": ["Some of these results are doubtful; see the notes after them."], "at_300_k_w_per_m_k": 1.34, "along_x_y_and_z_at_300_k_w_per_m_k": [1.41, 1.26, 1.34], "by_temperature_w_per_m_k": {"100 K": 0.531, "150 K": 0.83, "200 K": 1.05, "250 K": 1.22, "300 K": 1.34, "400 K": 1.49, "500 K": 1.58, "600 K": 1.63}, "notes_on_the_results": {"cautions": ["In this cell, halving or doubling the Gaussian changes the value at 100 K by 12%."]}}, "dielectric_response": {"method": "Perturbation theory in r²SCAN+rVV10 by our DFT code, on a shifted 2×2×2 mesh, with the ions' part from the harmonic modes at Γ. One soft mode can dominate that part in a cell.", "known_error": "These weren't themselves checked against measurements. In 356 oxide cells both constants were a median 2% above those of a method in VASP, whose static constant erred by about 25% against measured oxides. That one was 1.6 to 1.8 times too high for five of nine films with much La or Zr, and only 0.4 to 0.6 of the four highest measured constants, those of Nb₂O₅, SrTa₂O₆, LaLuO₃ and a bismuth borate.", "electronic_dielectric_constant": 3.95, "static_dielectric_constant": 12.0, "mean_born_charges_e": {"Al": 2.7, "N": -2.51, "O": -2.18, "Sc": 3.5, "Si": 3.13}}, "run_times": ["r²SCAN+rVV10 relaxation, perturbation theory with a field and Allen–Feldman sums in our DFT code (97 atoms): 340 s on 16 vCPUs (AMD EPYC)."]}